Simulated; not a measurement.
{"formula": "TiV3O8", "space_group": "Cc", "property": "orbital make-up of the electronic states", "method": {"name": "r²SCAN+U (U = 1.4 eV on Ti and 1 eV on V), with Löwdin's projections of the states", "program": "our DFT code", "known_error": "In our tests on eleven compounds of Cr to Ni, VASP's U, which acts on other orbitals than our DFT code's, gave the d states 1 to 9 points more of the valence edge, in one made the lowest empty state another band's, and moved the d states' centre up by up to 0.4 eV and the anion's p down by up to 0.6 in the five where those were compared, while another choice of orbitals often changes a share by 10 to 60% of itself."}, "notes": ["Our DFT code projects the states on free atoms' orbitals, made orthogonal by Löwdin's method, and our own script averages over energy, so counts and shares are approximate.", "A shell's centre is the mean energy of the middle 80% of its filled states, over all its element's atoms, and its marks are the means around their 10% and 90% points. Its count includes its share of the bonds, so a formally empty shell has one too.", "What a shell has below the lowest energy that is counted, as in the 2s bands of N, O and F, is left out, so its count can be short.", "Energies are from the valence-band top, and states are counted down to −12 eV. A shell may have gaps between its marks, so its centre is a mean and needn't be a level. Weight in a distant band can pull a mark far out, and the centre too.", "The U lowers the filled states of the shell that it acts on and raises the empty ones, so these figures depend on its size.", "The shares of the highest filled and the lowest empty state are means over any states that are degenerate with them. Those within 0.3 eV can differ, since a flatter band nearby can outweigh that state.", "The rest of the states lies in shells that aren't named, such as most elements' outer s, or in no orbital, as between the atoms. Most metals' empty p shells aren't projected on, so their neighbours' counts and shares take in part of that weight.", "The remaining notes are on the crystal's structure and ground state.", "r²SCAN+U can choose the wrong magnetic order, or give one to a crystal that really has none.", "A U can give moments to a compound with one d electron that really has none, as it does the metal SrVO₃, and VO₂, whose ions really pair."], "caution": "The crystal's structure or ground state is in some doubt; see the notes after the results.", "structure": {"cell": {"a": 12.207, "b": 3.712, "c": 12.876, "beta": 107.42}, "sites": [["Ti", "4a", 0, 0.005, 0], ["V", "4a", 0.0869, 0.0465, 0.2916], ["V", "4a", 0.2915, 0.0505, 0.9815], ["V", "4a", 0.3818, 0.0007, 0.2733], ["O", "4a", 0.0519, 0.4941, 0.7898], ["O", "4a", 0.0569, 0.0002, 0.14], ["O", "4a", 0.1335, 0.0014, 0.4539], ["O", "4a", 0.2467, -0.0047, 0.8243], ["O", "4a", 0.3221, 0.497, 0.4901], ["O", "4a", 0.3248, -0.0005, 0.1399], ["O", "4a", 0.4246, 0.4984, 0.8105], ["O", "4a", 0.4531, 0.0036, 0.9672]], "relaxed_in": "r²SCAN+U (U = 1.4 eV on Ti and 1 eV on V)", "starting_structure": "a calculated one from the Alexandria database"}, "values": {"filled_shells": {"Ti 3d": {"electrons_per_atom": 1.9, "centre_eV": -4.82, "lower_mark_eV": -6.5, "upper_mark_eV": -2.6}, "V 3d": {"electrons_per_atom": 2.9, "centre_eV": -4.11, "lower_mark_eV": -6.5, "upper_mark_eV": -0.6}, "O 2p": {"electrons_per_atom": 4.9, "centre_eV": -4.44, "lower_mark_eV": -6.4, "upper_mark_eV": -2.6}}, "shares_within_0.3_eV_of_the_valence_band_top_percent": {"V 3d": 73, "O 2p": 23, "Ti 3d": 2, "the rest": 3}, "shares_within_0.3_eV_of_the_conduction_band_bottom_percent": {"V 3d": 80, "O 2p": 16, "Ti 3d": 2, "the rest": 2}, "shares_of_the_highest_filled_state_percent": {"V 3d": 71, "O 2p": 24, "Ti 3d": 2, "the rest": 3}, "shares_of_the_lowest_empty_state_percent": {"V 3d": 81, "O 2p": 16, "Ti 3d": 3, "the rest": 1}, "other_spins_edge_below_the_valence_band_top_eV": 2.2, "other_spins_edge_above_the_conduction_band_bottom_eV": 0.84, "top_and_bottom_have_opposite_spins": false}, "ground_state": {"method": "r²SCAN+U", "program": "our DFT code", "energy_above_hull_meV_per_atom": 18, "magnetic_order": "ferromagnetic"}, "notes_on_the_results": {"notes": ["The remaining notes are on the crystal's structure and ground state.", "The electrons with a U may settle in several states, and this is the lowest that a search found in this cell."]}, "run_times": {"this_property": ["Our DFT code, r²SCAN+U single point with density of states (24 atoms, 9×9×9 k-mesh, 16×16×16 k-mesh for the density of states, spin-polarised): 16 min on 16 vCPUs (AMD EPYC)."]}}